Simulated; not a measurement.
{"series": "Guests on Cd's site in CdTe (F-43m)", "what_changes": "the guest", "about": "These values are gathered from the members' own records, and the series may have further members that aren't given here. A pair of members is compared in the methods that have both. The methods disagree on it if two put it in opposite orders, each by more than any stated margin, and it's otherwise too close to tell if one is within that margin. Signs are counted likewise. A percentage is null where the mean size is within the margin. Agreement between methods doesn't show that they're right.", "quantities": [{"quantity": "the donor level, at which it stops being positive, in eV below the conduction-band bottom", "methods_and_checks": ["Each member is one guest atom in a supercell at one k-point, corrected for the cell's size, and usually by a larger cell in r²SCAN, which in narrow gaps has four. With VASP its structures were searched for in PBEsol and relaxed in r²SCAN, with rVV10 where that is named. The hybrids HSE06 and DD-RSH-CAM, in our DFT code, start mainly from those and from each other's, and r²SCAN's levels are set against HSE06's band edges, so the three aren't independent. Spin–orbit coupling is left out. Where an element has several sites, members may be on different ones. A value that isn't settled is left out, and the members' own records have further doubts. On 104 measured levels r²SCAN was 14% of the gap off on average, which passed our mark. It missed on 3d metals on a site and in Ge. On 105 measured levels HSE06 was 13% of the gap off on average, which passed our mark. It missed on 3d metals on a site, on interstitials and in Ge. On 98 measured levels DD-RSH-CAM was 16% of the gap off on average, which passed our mark. It missed on 3d metals on a site, on interstitials, in Ge, on single acceptors, on interstitial hydrogen and on 3d metals. The tests of the method as it's run here weren't blind: the calculation, and our rules for which values count, were refined after results on those cases had been seen, though nothing was fitted to them. In earlier blind tests against measurement, all three passed our mark on hydrogen and missed it on single donors, and r²SCAN passed it on 3d metals and missed it on single acceptors. A level in the gap is never negative, so the tally of signs says nothing here."], "members": [{"member": "Li", "note": "It is (+1/−1) in DD-RSH-CAM. None was found in r²SCAN+rVV10 and HSE06.", "DD-RSH-CAM": 1.88}, {"member": "Be", "note": "None was found in each method."}, {"member": "B", "note": "A hydrogen-like model gives it in each method.", "r²SCAN+rVV10": 0.01, "HSE06": 0.01, "DD-RSH-CAM": 0.01}, {"member": "C", "r²SCAN+rVV10": 1.01, "HSE06": 0.91, "DD-RSH-CAM": 1.17}, {"member": "Na", "note": "It is (+1/−1) in DD-RSH-CAM. None is counted, though there may be one, in r²SCAN+rVV10 and HSE06.", "DD-RSH-CAM": 1.86}, {"member": "Mg", "note": "None was found in each method."}, {"member": "Al", "note": "A hydrogen-like model gives it in each method.", "r²SCAN+rVV10": 0.01, "HSE06": 0.01, "DD-RSH-CAM": 0.01}, {"member": "Si", "r²SCAN+rVV10": 0.44, "HSE06": 0.44, "DD-RSH-CAM": 0.64}, {"member": "P", "note": "It rests on a trapped carrier's orbital in r²SCAN+rVV10.", "r²SCAN+rVV10": 0.55, "HSE06": 0.42, "DD-RSH-CAM": 0.63}, {"member": "K", "note": "It is (+1/−1) in HSE06 and DD-RSH-CAM. None is counted, though there may be one, in r²SCAN+rVV10.", "HSE06": 1.11, "DD-RSH-CAM": 1.32}, {"member": "Ca", "note": "None was found in each method."}, {"member": "Sc", "note": "A hydrogen-like model gives it in each method.", "r²SCAN+rVV10": 0.01, "HSE06": 0.01, "DD-RSH-CAM": 0.01}, {"member": "Ti", "r²SCAN+rVV10": 0.69, "HSE06": 0.87, "DD-RSH-CAM": 1.29}, {"member": "V", "r²SCAN+rVV10": 0.69, "HSE06": 0.95, "DD-RSH-CAM": 1.51}, {"member": "Cr", "note": "It isn't settled in DD-RSH-CAM.", "r²SCAN+rVV10": 1.18, "HSE06": 1.54}, {"member": "Mn", "note": "None was found in each method."}, {"member": "Fe", "note": "None was found in HSE06 and DD-RSH-CAM.", "r²SCAN+rVV10": 1.14}, {"member": "Co", "note": "None was found in each method."}, {"member": "Ni", "note": "None was found in HSE06 and DD-RSH-CAM. None is counted, though there may be one, in r²SCAN+rVV10."}, {"member": "Cu", "note": "None is counted, though there may be one, in each method."}, {"member": "Zn", "note": "None was found in each method."}, {"member": "Ga", "note": "It is (+1/−1) in DD-RSH-CAM. A hydrogen-like model gives it in HSE06. It isn't settled in r²SCAN+rVV10.", "HSE06": 0.01, "DD-RSH-CAM": 0.02}, {"member": "Ge", "r²SCAN+rVV10": 0.82, "HSE06": 0.82, "DD-RSH-CAM": 0.98}, {"member": "As", "note": "It rests on a trapped carrier's orbital in r²SCAN+rVV10.", "r²SCAN+rVV10": 0.48, "HSE06": 0.32, "DD-RSH-CAM": 0.53}, {"member": "Sr", "note": "None was found in each method."}, {"member": "Y", "note": "A hydrogen-like model gives it in each method.", "r²SCAN+rVV10": 0.01, "HSE06": 0.01, "DD-RSH-CAM": 0.01}, {"member": "Zr", "r²SCAN+rVV10": 0.11, "HSE06": 0.08, "DD-RSH-CAM": 0.31}, {"member": "Nb", "r²SCAN+rVV10": 0.02, "HSE06": 0.06, "DD-RSH-CAM": 0.29}, {"member": "Mo", "note": "It was also given starting structures that our other runs suggested, which other members may have lacked.", "r²SCAN+rVV10": 0.55, "HSE06": 0.72, "DD-RSH-CAM": 1.03}, {"member": "Ru", "r²SCAN+rVV10": 0.86, "HSE06": 1.1, "DD-RSH-CAM": 1.72}, {"member": "Rh", "note": "It isn't settled in DD-RSH-CAM.", "r²SCAN+rVV10": 1.28, "HSE06": 1.54}, {"member": "Pd", "r²SCAN+rVV10": 1.27, "HSE06": 1.45, "DD-RSH-CAM": 1.76}, {"member": "Ag", "note": "None was found in r²SCAN+rVV10 and HSE06. None is counted, though there may be one, in DD-RSH-CAM."}, {"member": "In", "note": "A hydrogen-like model gives it in each method.", "r²SCAN+rVV10": 0.01, "HSE06": 0.01, "DD-RSH-CAM": 0.01}, {"member": "Sn", "r²SCAN+rVV10": 0.59, "HSE06": 0.6, "DD-RSH-CAM": 0.78}, {"member": "Sb", "note": "It rests on a trapped carrier's orbital in r²SCAN+rVV10.", "r²SCAN+rVV10": 0.38, "HSE06": 0.21, "DD-RSH-CAM": 0.43}, {"member": "Ba", "note": "It is (+2/0) in DD-RSH-CAM. It rests on a trapped carrier's orbital in r²SCAN+rVV10. None was found in HSE06.", "r²SCAN+rVV10": 1.45, "DD-RSH-CAM": 1.78}, {"member": "La", "note": "A hydrogen-like model gives it in each method.", "r²SCAN+rVV10": 0.01, "HSE06": 0.01, "DD-RSH-CAM": 0.01}, {"member": "Gd", "note": "A hydrogen-like model gives it in each method. Its 4f electrons are held in the core.", "r²SCAN+rVV10": 0.01, "HSE06": 0.01, "DD-RSH-CAM": 0.01}, {"member": "Er", "note": "A hydrogen-like model gives it in each method. Its 4f electrons are held in the core.", "r²SCAN+rVV10": 0.01, "HSE06": 0.01, "DD-RSH-CAM": 0.01}, {"member": "Hf", "note": "It isn't settled in r²SCAN+rVV10 and HSE06.", "DD-RSH-CAM": 0.04}, {"member": "Ta", "note": "It isn't settled in r²SCAN+rVV10 and HSE06.", "DD-RSH-CAM": 0.04}, {"member": "W", "r²SCAN+rVV10": 0.26, "HSE06": 0.35, "DD-RSH-CAM": 0.62}, {"member": "Re", "note": "It rests on a trapped carrier's orbital in r²SCAN+rVV10.", "r²SCAN+rVV10": 0.32, "HSE06": 0.76, "DD-RSH-CAM": 1.22}, {"member": "Ir", "note": "It was also given starting structures that our other runs suggested, which other members may have lacked.", "r²SCAN+rVV10": 1.1, "HSE06": 1.27, "DD-RSH-CAM": 1.67}, {"member": "Pt", "note": "It was also given starting structures that our other runs suggested, which other members may have lacked.", "r²SCAN+rVV10": 1.16, "HSE06": 1.28, "DD-RSH-CAM": 1.55}, {"member": "Au", "note": "None is counted, though there may be one, in each method."}, {"member": "Pb", "r²SCAN+rVV10": 1.04, "HSE06": 1.07, "DD-RSH-CAM": 1.24}, {"member": "Bi", "note": "It rests on a trapped carrier's orbital in r²SCAN+rVV10.", "r²SCAN+rVV10": 0.22, "HSE06": 0.06, "DD-RSH-CAM": 0.28}], "agreement": {"margin": 0.05, "all methods": {"on_each_member's_sign": {"agree": 23, "disagree": 0, "too_close_to_tell": 10}, "on_each_pair's_order": {"agree": 418, "disagree": 20, "too_close_to_tell": 82}}, "r²SCAN+rVV10 against DD-RSH-CAM": {"on_each_member's_sign": {"agree": 20, "disagree": 0, "too_close_to_tell": 9}, "on_each_pair's_order": {"agree": 330, "disagree": 18, "too_close_to_tell": 58}, "mean_difference": -0.256, "mean_absolute_difference_as_percent_of_the_mean_size": 34.5, "mean_absolute_difference_in_changes_between_members_as_percent_of_their_mean_size": 41.2}, "HSE06 against DD-RSH-CAM": {"on_each_member's_sign": {"agree": 21, "disagree": 0, "too_close_to_tell": 9}, "on_each_pair's_order": {"agree": 354, "disagree": 4, "too_close_to_tell": 77}, "mean_difference": -0.204, "mean_absolute_difference_as_percent_of_the_mean_size": 29.1, "mean_absolute_difference_in_changes_between_members_as_percent_of_their_mean_size": 27.0}}}, {"quantity": "the acceptor level, at which it turns negative, in eV above the valence-band top", "methods_and_checks": ["Each member is one guest atom in a supercell at one k-point, corrected for the cell's size, and usually by a larger cell in r²SCAN, which in narrow gaps has four. With VASP its structures were searched for in PBEsol and relaxed in r²SCAN, with rVV10 where that is named. The hybrids HSE06 and DD-RSH-CAM, in our DFT code, start mainly from those and from each other's, and r²SCAN's levels are set against HSE06's band edges, so the three aren't independent. Spin–orbit coupling is left out. Where an element has several sites, members may be on different ones. A value that isn't settled is left out, and the members' own records have further doubts. On 104 measured levels r²SCAN was 14% of the gap off on average, which passed our mark. It missed on 3d metals on a site and in Ge. On 105 measured levels HSE06 was 13% of the gap off on average, which passed our mark. It missed on 3d metals on a site, on interstitials and in Ge. On 98 measured levels DD-RSH-CAM was 16% of the gap off on average, which passed our mark. It missed on 3d metals on a site, on interstitials, in Ge, on single acceptors, on interstitial hydrogen and on 3d metals. The tests of the method as it's run here weren't blind: the calculation, and our rules for which values count, were refined after results on those cases had been seen, though nothing was fitted to them. In earlier blind tests against measurement, all three passed our mark on hydrogen and missed it on single donors, and r²SCAN passed it on 3d metals and missed it on single acceptors. A level in the gap is never negative, so the tally of signs says nothing here."], "members": [{"member": "Li", "note": "It is (+1/−1) in DD-RSH-CAM. A hydrogen-like model gives it in r²SCAN+rVV10 and HSE06.", "r²SCAN+rVV10": 0.07, "HSE06": 0.07, "DD-RSH-CAM": 0.08}, {"member": "Be", "note": "None was found in each method."}, {"member": "B", "note": "None was found in each method."}, {"member": "C", "note": "None was found in each method."}, {"member": "Na", "note": "It is (+1/−1) in DD-RSH-CAM. A hydrogen-like model gives it in HSE06. It rests on a trapped carrier's orbital in r²SCAN+rVV10.", "r²SCAN+rVV10": 0.16, "HSE06": 0.07, "DD-RSH-CAM": 0.11}, {"member": "Mg", "note": "None was found in each method."}, {"member": "Al", "note": "None was found in each method."}, {"member": "Si", "note": "None is counted, though there may be one, in each method."}, {"member": "P", "note": "None is counted, though there may be one, in r²SCAN+rVV10 and HSE06.", "DD-RSH-CAM": 1.79}, {"member": "K", "note": "It is (+1/−1) in HSE06 and DD-RSH-CAM. It rests on a trapped carrier's orbital in r²SCAN+rVV10.", "r²SCAN+rVV10": 0.49, "HSE06": 0.46, "DD-RSH-CAM": 0.64}, {"member": "Ca", "note": "None was found in each method."}, {"member": "Sc", "note": "None is counted, though there may be one, in each method."}, {"member": "Ti", "note": "None was found in each method."}, {"member": "V", "note": "None was found in each method."}, {"member": "Cr", "r²SCAN+rVV10": 1.25, "HSE06": 1.29, "DD-RSH-CAM": 1.77}, {"member": "Mn", "note": "None was found in each method."}, {"member": "Fe", "note": "None was found in each method."}, {"member": "Co", "note": "None was found in HSE06 and DD-RSH-CAM.", "r²SCAN+rVV10": 1.46}, {"member": "Ni", "note": "None was found in DD-RSH-CAM.", "r²SCAN+rVV10": 1.16, "HSE06": 1.04}, {"member": "Cu", "note": "It rests on a trapped carrier's orbital in r²SCAN+rVV10.", "r²SCAN+rVV10": 0.52, "HSE06": 0.25, "DD-RSH-CAM": 0.76}, {"member": "Zn", "note": "None was found in each method."}, {"member": "Ga", "note": "It is (+1/−1) in DD-RSH-CAM. None is counted, though there may be one, in r²SCAN+rVV10 and HSE06.", "DD-RSH-CAM": 1.95}, {"member": "Ge", "note": "None is counted, though there may be one, in each method."}, {"member": "As", "note": "None is counted, though there may be one, in r²SCAN+rVV10.", "HSE06": 1.54, "DD-RSH-CAM": 1.75}, {"member": "Sr", "note": "None was found in each method."}, {"member": "Y", "note": "None was found in each method."}, {"member": "Zr", "note": "None is counted, though there may be one, in each method."}, {"member": "Nb", "note": "None was found in HSE06 and DD-RSH-CAM. None is counted, though there may be one, in r²SCAN+rVV10."}, {"member": "Mo", "note": "None was found in r²SCAN+rVV10 and HSE06. It was also given starting structures that our other runs suggested, which other members may have lacked.", "DD-RSH-CAM": 1.75}, {"member": "Ru", "r²SCAN+rVV10": 1.08, "HSE06": 0.99, "DD-RSH-CAM": 1.26}, {"member": "Rh", "r²SCAN+rVV10": 1.29, "HSE06": 1.22, "DD-RSH-CAM": 1.4}, {"member": "Pd", "r²SCAN+rVV10": 0.88, "HSE06": 0.74, "DD-RSH-CAM": 0.84}, {"member": "Ag", "note": "A spread carrier makes it less sure in HSE06 and DD-RSH-CAM.", "r²SCAN+rVV10": 0.18, "HSE06": 0.22, "DD-RSH-CAM": 0.34}, {"member": "In", "note": "None was found in each method."}, {"member": "Sn", "note": "None is counted, though there may be one, in each method."}, {"member": "Sb", "note": "None is counted, though there may be one, in r²SCAN+rVV10 and HSE06.", "DD-RSH-CAM": 1.89}, {"member": "Ba", "note": "None was found in r²SCAN+rVV10 and HSE06. None is counted, though there may be one, in DD-RSH-CAM."}, {"member": "La", "note": "None was found in each method."}, {"member": "Ce", "note": "None is counted, though there may be one, in each method."}, {"member": "Gd", "note": "None was found in each method. Its 4f electrons are held in the core."}, {"member": "Er", "note": "None was found in each method. Its 4f electrons are held in the core."}, {"member": "Hf", "note": "None was found in DD-RSH-CAM. None is counted, though there may be one, in r²SCAN+rVV10 and HSE06."}, {"member": "Ta", "note": "None was found in DD-RSH-CAM. None is counted, though there may be one, in r²SCAN+rVV10 and HSE06."}, {"member": "W", "note": "None was found in each method."}, {"member": "Re", "note": "None is counted, though there may be one, in each method."}, {"member": "Ir", "note": "It was also given starting structures that our other runs suggested, which other members may have lacked.", "r²SCAN+rVV10": 1.43, "HSE06": 1.45, "DD-RSH-CAM": 1.68}, {"member": "Pt", "note": "It was also given starting structures that our other runs suggested, which other members may have lacked.", "r²SCAN+rVV10": 1.06, "HSE06": 0.99, "DD-RSH-CAM": 1.16}, {"member": "Au", "note": "It rests on a trapped carrier's orbital in r²SCAN+rVV10.", "r²SCAN+rVV10": 0.56, "HSE06": 0.38, "DD-RSH-CAM": 0.49}, {"member": "Pb", "note": "None is counted, though there may be one, in each method."}, {"member": "Bi", "note": "None is counted, though there may be one, in each method."}], "agreement": {"margin": 0.05, "all methods": {"on_each_member's_sign": {"agree": 14, "disagree": 0}, "on_each_pair's_order": {"agree": 78, "disagree": 4, "too_close_to_tell": 8}}, "r²SCAN+rVV10 against DD-RSH-CAM": {"on_each_member's_sign": {"agree": 12, "disagree": 0}, "on_each_pair's_order": {"agree": 58, "disagree": 2, "too_close_to_tell": 6}, "mean_difference": -0.13, "mean_absolute_difference_as_percent_of_the_mean_size": 17.9, "mean_absolute_difference_in_changes_between_members_as_percent_of_their_mean_size": 26.8}, "HSE06 against DD-RSH-CAM": {"on_each_member's_sign": {"agree": 13, "disagree": 0}, "on_each_pair's_order": {"agree": 71, "disagree": 3, "too_close_to_tell": 4}, "mean_difference": -0.201, "mean_absolute_difference_as_percent_of_the_mean_size": 21.3, "mean_absolute_difference_in_changes_between_members_as_percent_of_their_mean_size": 22.9}}}, {"quantity": "formation energy from the elements at 0 K, with the Fermi level in mid-gap, in eV", "methods_and_checks": ["The guest comes from its element at 0 K, and any atom that it replaces returns to its own, so no compound limits their chemical potentials. The Fermi level is in the middle of HSE06's gap, and each method has its own lowest charge there. The elements have r²SCAN's structures and magnetic orders in each method, but for weak moments and moves worth under 0.05 eV, and any change that r²SCAN found in a larger supercell is added in each. Unless it's noted otherwise, the r²SCAN and rev-vdW-DF2 values are VASP's, shifted by our DFT code's difference from it on single points in r²SCAN. The HSE06 value comes from the same code and supercells as its levels, with no dispersion forces. The rev-vdW-DF2 value comes from single points in VASP on r²SCAN's structures and spins, at each charge within 0.5 eV of the lowest in r²SCAN. HSE06's and rev-vdW-DF2's formation energies haven't been checked against measurements."], "members": [{"member": "Li", "r²SCAN+rVV10": -0.5, "HSE06": -0.39, "rev-vdW-DF2": -0.59}, {"member": "Be", "r²SCAN+rVV10": 0.44, "HSE06": 0.43, "rev-vdW-DF2": 0.23}, {"member": "B", "r²SCAN+rVV10": 2.93, "HSE06": 2.93, "rev-vdW-DF2": 2.52}, {"member": "C", "r²SCAN+rVV10": 6.04, "HSE06": 6.39, "rev-vdW-DF2": 5.37}, {"member": "Na", "r²SCAN+rVV10": -0.07, "HSE06": 0.14, "rev-vdW-DF2": 0.0}, {"member": "Mg", "r²SCAN+rVV10": -1.0, "HSE06": -0.9, "rev-vdW-DF2": -0.98}, {"member": "Al", "r²SCAN+rVV10": -0.07, "HSE06": -0.09, "rev-vdW-DF2": -0.2}, {"member": "Si", "r²SCAN+rVV10": 2.22, "HSE06": 2.21, "rev-vdW-DF2": 1.91}, {"member": "P", "r²SCAN+rVV10": 2.91, "HSE06": 3.08, "rev-vdW-DF2": 2.4}, {"member": "K", "r²SCAN+rVV10": 0.32, "HSE06": 0.77, "rev-vdW-DF2": 0.26}, {"member": "Ca", "r²SCAN+rVV10": -1.87, "HSE06": -1.66, "rev-vdW-DF2": -1.7}, {"member": "Sc", "note": "HSE06's value rests on elemental Sc, and a hybrid is poorly suited to a metal with partly filled d bands.", "r²SCAN+rVV10": -1.53, "HSE06": -1.47, "rev-vdW-DF2": -1.35}, {"member": "Ti", "note": "The charge in mid-gap is +1 in r²SCAN+rVV10, 0 in HSE06, +1 in rev-vdW-DF2. HSE06's value rests on elemental Ti, and a hybrid is poorly suited to a metal with partly filled d bands.", "r²SCAN+rVV10": 0.13, "HSE06": -0.16, "rev-vdW-DF2": 0.34}, {"member": "V", "note": "The charge in mid-gap is +1 in r²SCAN+rVV10, 0 in HSE06, +1 in rev-vdW-DF2. HSE06's value rests on elemental V, and a hybrid is poorly suited to a metal with partly filled d bands.", "r²SCAN+rVV10": 0.77, "HSE06": 0.01, "rev-vdW-DF2": 1.18}, {"member": "Cr", "note": "HSE06's value rests on elemental Cr, and a hybrid is poorly suited to a magnetic metal.", "r²SCAN+rVV10": 1.17, "HSE06": 0.71, "rev-vdW-DF2": 1.57}, {"member": "Mn", "note": "HSE06's value rests on elemental Mn, and a hybrid is poorly suited to a magnetic metal.", "r²SCAN+rVV10": -0.14, "HSE06": -0.83, "rev-vdW-DF2": 0.53}, {"member": "Fe", "note": "HSE06's value rests on elemental Fe, and a hybrid is poorly suited to a magnetic metal.", "r²SCAN+rVV10": 1.31, "HSE06": 0.4, "rev-vdW-DF2": 1.52}, {"member": "Co", "note": "HSE06's value rests on elemental Co, and a hybrid is poorly suited to a magnetic metal.", "r²SCAN+rVV10": 1.23, "HSE06": 0.22, "rev-vdW-DF2": 1.55}, {"member": "Ni", "note": "HSE06's value rests on elemental Ni, and a hybrid is poorly suited to a magnetic metal.", "r²SCAN+rVV10": 1.49, "HSE06": 0.8, "rev-vdW-DF2": 1.51}, {"member": "Cu", "r²SCAN+rVV10": 1.27, "HSE06": 0.97, "rev-vdW-DF2": 0.97}, {"member": "Zn", "r²SCAN+rVV10": 0.04, "HSE06": -0.06, "rev-vdW-DF2": -0.08}, {"member": "Ga", "r²SCAN+rVV10": 0.38, "HSE06": 0.33, "rev-vdW-DF2": 0.22}, {"member": "Ge", "r²SCAN+rVV10": 1.86, "HSE06": 1.9, "rev-vdW-DF2": 1.35}, {"member": "As", "r²SCAN+rVV10": 2.23, "HSE06": 2.36, "rev-vdW-DF2": 1.77}, {"member": "Sr", "r²SCAN+rVV10": -1.76, "HSE06": -1.54, "rev-vdW-DF2": -1.53}, {"member": "Y", "note": "HSE06's value rests on elemental Y, and a hybrid is poorly suited to a metal with partly filled d bands.", "r²SCAN+rVV10": -1.89, "HSE06": -1.79, "rev-vdW-DF2": -1.59}, {"member": "Zr", "note": "HSE06's value rests on elemental Zr, and a hybrid is poorly suited to a metal with partly filled d bands.", "r²SCAN+rVV10": 0.07, "HSE06": 0.23, "rev-vdW-DF2": 0.2}, {"member": "Nb", "note": "HSE06's value rests on elemental Nb, and a hybrid is poorly suited to a metal with partly filled d bands.", "r²SCAN+rVV10": 1.59, "HSE06": 1.53, "rev-vdW-DF2": 1.95}, {"member": "Mo", "note": "HSE06's value rests on elemental Mo, and a hybrid is poorly suited to a metal with partly filled d bands. It was also given starting structures that our other runs suggested, which other members may have lacked.", "r²SCAN+rVV10": 2.99, "HSE06": 2.9, "rev-vdW-DF2": 3.26}, {"member": "Ru", "note": "The charge in mid-gap is 0 in r²SCAN+rVV10, 0 in HSE06, +1 in rev-vdW-DF2. HSE06's value rests on elemental Ru, and a hybrid is poorly suited to a metal with partly filled d bands.", "r²SCAN+rVV10": 3.12, "HSE06": 2.57, "rev-vdW-DF2": 3.06}, {"member": "Rh", "note": "HSE06's value rests on elemental Rh, and a hybrid is poorly suited to a metal with partly filled d bands.", "r²SCAN+rVV10": 2.1, "HSE06": 1.56, "rev-vdW-DF2": 2.15}, {"member": "Pd", "note": "The charge in mid-gap is 0 in r²SCAN+rVV10, −1 in HSE06, 0 in rev-vdW-DF2. HSE06's value rests on elemental Pd, and a hybrid is poorly suited to a metal with partly filled d bands.", "r²SCAN+rVV10": 1.96, "HSE06": 1.63, "rev-vdW-DF2": 1.7}, {"member": "Ag", "r²SCAN+rVV10": 1.24, "HSE06": 1.08, "rev-vdW-DF2": 1.05}, {"member": "In", "r²SCAN+rVV10": 0.11, "HSE06": 0.19, "rev-vdW-DF2": 0.18}, {"member": "Sn", "r²SCAN+rVV10": 1.38, "HSE06": 1.53, "rev-vdW-DF2": 1.14}, {"member": "Sb", "r²SCAN+rVV10": 1.96, "HSE06": 2.1, "rev-vdW-DF2": 1.65}, {"member": "Ba", "r²SCAN+rVV10": -1.71, "HSE06": -1.31, "rev-vdW-DF2": -1.56}, {"member": "La", "note": "HSE06's value rests on elemental La, and a hybrid is poorly suited to a metal with partly filled d bands.", "r²SCAN+rVV10": -1.94, "HSE06": -1.84, "rev-vdW-DF2": -1.55}, {"member": "Ce", "r²SCAN+rVV10": -1.64, "rev-vdW-DF2": -1.14}, {"member": "Gd", "note": "The 4f electrons of Gd are held in the core, in the metal too, which may move all these values alike by some tenths of an eV. Its 4f electrons are held in the core.", "r²SCAN+rVV10": -1.83, "HSE06": -1.75, "rev-vdW-DF2": -1.48}, {"member": "Er", "note": "The 4f electrons of Er are held in the core, in the metal too, which may move all these values alike by some tenths of an eV. Its 4f electrons are held in the core.", "r²SCAN+rVV10": -1.76, "HSE06": -1.69, "rev-vdW-DF2": -1.44}, {"member": "Hf", "note": "HSE06's value rests on elemental Hf, and a hybrid is poorly suited to a metal with partly filled d bands.", "r²SCAN+rVV10": 0.32, "HSE06": 0.39, "rev-vdW-DF2": 0.41}, {"member": "Ta", "r²SCAN+rVV10": 2.37, "rev-vdW-DF2": 2.63}, {"member": "W", "note": "The charge in mid-gap is +2 in r²SCAN+rVV10, +1 in HSE06, +2 in rev-vdW-DF2. HSE06's value rests on elemental W, and a hybrid is poorly suited to a metal with partly filled d bands.", "r²SCAN+rVV10": 4.14, "HSE06": 4.16, "rev-vdW-DF2": 4.11}, {"member": "Re", "note": "HSE06's value rests on elemental Re, and a hybrid is poorly suited to a metal with partly filled d bands.", "r²SCAN+rVV10": 4.31, "HSE06": 4.15, "rev-vdW-DF2": 4.17}, {"member": "Ir", "note": "HSE06's value rests on elemental Ir, and a hybrid is poorly suited to a metal with partly filled d bands. It was also given starting structures that our other runs suggested, which other members may have lacked.", "r²SCAN+rVV10": 3.12, "HSE06": 2.75, "rev-vdW-DF2": 3.1}, {"member": "Pt", "note": "HSE06's value rests on elemental Pt, and a hybrid is poorly suited to a metal with partly filled d bands. It was also given starting structures that our other runs suggested, which other members may have lacked.", "r²SCAN+rVV10": 2.3, "HSE06": 2.03, "rev-vdW-DF2": 2.08}, {"member": "Au", "r²SCAN+rVV10": 1.65, "HSE06": 1.45, "rev-vdW-DF2": 1.39}, {"member": "Pb", "r²SCAN+rVV10": 1.02, "HSE06": 1.17, "rev-vdW-DF2": 0.96}, {"member": "Bi", "r²SCAN+rVV10": 1.43, "HSE06": 1.59, "rev-vdW-DF2": 1.24}], "agreement": {"margin": 0.1, "all methods": {"on_each_member's_sign": {"agree": 43, "disagree": 2, "too_close_to_tell": 5}, "on_each_pair's_order": {"agree": 1048, "disagree": 93, "too_close_to_tell": 84}}, "rev-vdW-DF2 against r²SCAN+rVV10": {"on_each_member's_sign": {"agree": 45, "disagree": 1, "too_close_to_tell": 4}, "on_each_pair's_order": {"agree": 1105, "disagree": 38, "too_close_to_tell": 82}, "mean_difference": 0.0046, "mean_absolute_difference_as_percent_of_the_mean_size": 14.8, "mean_absolute_difference_in_changes_between_members_as_percent_of_their_mean_size": 16.4}, "HSE06 against r²SCAN+rVV10": {"on_each_member's_sign": {"agree": 42, "disagree": 1, "too_close_to_tell": 5}, "on_each_pair's_order": {"agree": 1011, "disagree": 35, "too_close_to_tell": 82}, "mean_difference": -0.0896, "mean_absolute_difference_as_percent_of_the_mean_size": 15.2, "mean_absolute_difference_in_changes_between_members_as_percent_of_their_mean_size": 17.7}}}, {"quantity": "its charge with the Fermi level in mid-gap", "methods_and_checks": ["Each member is one guest atom in a supercell at one k-point, corrected for the cell's size, and usually by a larger cell in r²SCAN, which in narrow gaps has four. With VASP its structures were searched for in PBEsol and relaxed in r²SCAN, with rVV10 where that is named. The hybrids HSE06 and DD-RSH-CAM, in our DFT code, start mainly from those and from each other's, and r²SCAN's levels are set against HSE06's band edges, so the three aren't independent. Spin–orbit coupling is left out. Where an element has several sites, members may be on different ones. A value that isn't settled is left out, and the members' own records have further doubts. On 104 measured levels r²SCAN was 14% of the gap off on average, which passed our mark. It missed on 3d metals on a site and in Ge. On 105 measured levels HSE06 was 13% of the gap off on average, which passed our mark. It missed on 3d metals on a site, on interstitials and in Ge. On 98 measured levels DD-RSH-CAM was 16% of the gap off on average, which passed our mark. It missed on 3d metals on a site, on interstitials, in Ge, on single acceptors, on interstitial hydrogen and on 3d metals. The tests of the method as it's run here weren't blind: the calculation, and our rules for which values count, were refined after results on those cases had been seen, though nothing was fitted to them. In earlier blind tests against measurement, all three passed our mark on hydrogen and missed it on single donors, and r²SCAN passed it on 3d metals and missed it on single acceptors. In the tallies, a charge of 0 or two equal charges count as too close to tell."], "members": [{"member": "Li", "r²SCAN+rVV10": -1.0, "HSE06": -1.0, "DD-RSH-CAM": -1.0}, {"member": "Be", "r²SCAN+rVV10": 0.0, "HSE06": 0.0, "DD-RSH-CAM": 0.0}, {"member": "B", "r²SCAN+rVV10": 1.0, "HSE06": 1.0, "DD-RSH-CAM": 1.0}, {"member": "C", "r²SCAN+rVV10": 0.0, "HSE06": 0.0, "DD-RSH-CAM": 0.0}, {"member": "Na", "r²SCAN+rVV10": -1.0, "HSE06": -1.0, "DD-RSH-CAM": -1.0}, {"member": "Mg", "r²SCAN+rVV10": 0.0, "HSE06": 0.0, "DD-RSH-CAM": 0.0}, {"member": "Al", "r²SCAN+rVV10": 1.0, "HSE06": 1.0, "DD-RSH-CAM": 1.0}, {"member": "Si", "r²SCAN+rVV10": 2.0, "HSE06": 2.0, "DD-RSH-CAM": 2.0}, {"member": "P", "r²SCAN+rVV10": 1.0, "HSE06": 1.0, "DD-RSH-CAM": 1.0}, {"member": "K", "r²SCAN+rVV10": -1.0, "HSE06": -1.0, "DD-RSH-CAM": -1.0}, {"member": "Ca", "r²SCAN+rVV10": 0.0, "HSE06": 0.0, "DD-RSH-CAM": 0.0}, {"member": "Sc", "r²SCAN+rVV10": 1.0, "HSE06": 1.0, "DD-RSH-CAM": 1.0}, {"member": "Ti", "r²SCAN+rVV10": 1.0, "HSE06": 0.0, "DD-RSH-CAM": 0.0}, {"member": "V", "r²SCAN+rVV10": 1.0, "HSE06": 0.0, "DD-RSH-CAM": 0.0}, {"member": "Cr", "r²SCAN+rVV10": 0.0, "HSE06": 0.0}, {"member": "Mn", "r²SCAN+rVV10": 0.0, "HSE06": 0.0, "DD-RSH-CAM": 0.0}, {"member": "Fe", "r²SCAN+rVV10": 0.0, "HSE06": 0.0, "DD-RSH-CAM": 0.0}, {"member": "Co", "r²SCAN+rVV10": 0.0, "HSE06": 0.0, "DD-RSH-CAM": 0.0}, {"member": "Ni", "r²SCAN+rVV10": 0.0, "HSE06": 0.0, "DD-RSH-CAM": 0.0}, {"member": "Cu", "r²SCAN+rVV10": -1.0, "HSE06": -1.0, "DD-RSH-CAM": -1.0}, {"member": "Zn", "r²SCAN+rVV10": 0.0, "HSE06": 0.0, "DD-RSH-CAM": 0.0}, {"member": "Ga", "r²SCAN+rVV10": 1.0, "HSE06": 1.0, "DD-RSH-CAM": 1.0}, {"member": "Ge", "r²SCAN+rVV10": 0.0, "HSE06": 0.0, "DD-RSH-CAM": 1.0}, {"member": "As", "r²SCAN+rVV10": 1.0, "HSE06": 1.0, "DD-RSH-CAM": 1.0}, {"member": "Sr", "r²SCAN+rVV10": 0.0, "HSE06": 0.0, "DD-RSH-CAM": 0.0}, {"member": "Y", "r²SCAN+rVV10": 1.0, "HSE06": 1.0, "DD-RSH-CAM": 1.0}, {"member": "Zr", "r²SCAN+rVV10": 2.0, "HSE06": 2.0, "DD-RSH-CAM": 1.0}, {"member": "Nb", "r²SCAN+rVV10": 1.0, "HSE06": 1.0, "DD-RSH-CAM": 1.0}, {"member": "Mo", "note": "It was also given starting structures that our other runs suggested, which other members may have lacked.", "r²SCAN+rVV10": 1.0, "HSE06": 1.0, "DD-RSH-CAM": 0.0}, {"member": "Ru", "r²SCAN+rVV10": 0.0, "HSE06": 0.0, "DD-RSH-CAM": 0.0}, {"member": "Rh", "r²SCAN+rVV10": 0.0, "HSE06": 0.0}, {"member": "Pd", "r²SCAN+rVV10": 0.0, "HSE06": -1.0, "DD-RSH-CAM": -1.0}, {"member": "Ag", "r²SCAN+rVV10": -1.0, "HSE06": -1.0, "DD-RSH-CAM": -1.0}, {"member": "In", "r²SCAN+rVV10": 1.0, "HSE06": 1.0, "DD-RSH-CAM": 1.0}, {"member": "Sn", "r²SCAN+rVV10": 1.0, "HSE06": 1.0, "DD-RSH-CAM": 1.0}, {"member": "Sb", "r²SCAN+rVV10": 1.0, "HSE06": 1.0, "DD-RSH-CAM": 1.0}, {"member": "Ba", "r²SCAN+rVV10": 0.0, "HSE06": 0.0, "DD-RSH-CAM": 0.0}, {"member": "La", "r²SCAN+rVV10": 1.0, "HSE06": 1.0, "DD-RSH-CAM": 1.0}, {"member": "Ce", "r²SCAN+rVV10": 1.0}, {"member": "Gd", "note": "Its 4f electrons are held in the core.", "r²SCAN+rVV10": 1.0, "HSE06": 1.0, "DD-RSH-CAM": 1.0}, {"member": "Er", "note": "Its 4f electrons are held in the core.", "r²SCAN+rVV10": 1.0, "HSE06": 1.0, "DD-RSH-CAM": 1.0}, {"member": "Hf", "r²SCAN+rVV10": 2.0, "HSE06": 2.0, "DD-RSH-CAM": 2.0}, {"member": "Ta", "r²SCAN+rVV10": 1.0, "DD-RSH-CAM": 1.0}, {"member": "W", "r²SCAN+rVV10": 2.0, "HSE06": 1.0, "DD-RSH-CAM": 1.0}, {"member": "Re", "r²SCAN+rVV10": 1.0, "HSE06": 1.0, "DD-RSH-CAM": 0.0}, {"member": "Ir", "note": "It was also given starting structures that our other runs suggested, which other members may have lacked.", "r²SCAN+rVV10": 0.0, "HSE06": 0.0, "DD-RSH-CAM": 0.0}, {"member": "Pt", "note": "It was also given starting structures that our other runs suggested, which other members may have lacked.", "r²SCAN+rVV10": 0.0, "HSE06": 0.0, "DD-RSH-CAM": 0.0}, {"member": "Au", "r²SCAN+rVV10": -1.0, "HSE06": -1.0, "DD-RSH-CAM": -1.0}, {"member": "Pb", "r²SCAN+rVV10": 0.0, "HSE06": 0.0, "DD-RSH-CAM": 0.0}, {"member": "Bi", "r²SCAN+rVV10": 1.0, "HSE06": 1.0, "DD-RSH-CAM": 1.0}], "agreement": {"all methods": {"on_each_member's_sign": {"agree": 26, "disagree": 0, "too_close_to_tell": 23}, "on_each_pair's_order": {"agree": 666, "disagree": 4, "too_close_to_tell": 504}}, "HSE06 against r²SCAN+rVV10": {"on_each_member's_sign": {"agree": 27, "disagree": 0, "too_close_to_tell": 21}, "on_each_pair's_order": {"agree": 706, "disagree": 0, "too_close_to_tell": 422}, "mean_difference": -0.0833, "mean_absolute_difference_as_percent_of_the_mean_size": 12.1, "mean_absolute_difference_in_changes_between_members_as_percent_of_their_mean_size": 17.5}, "DD-RSH-CAM against r²SCAN+rVV10": {"on_each_member's_sign": {"agree": 26, "disagree": 0, "too_close_to_tell": 21}, "on_each_pair's_order": {"agree": 614, "disagree": 4, "too_close_to_tell": 463}, "mean_difference": -0.128, "mean_absolute_difference_as_percent_of_the_mean_size": 23.5, "mean_absolute_difference_in_changes_between_members_as_percent_of_their_mean_size": 33.6}}}, {"quantity": "the distance from the guest to its nearest atom at that charge, in Å", "methods_and_checks": ["It is VASP's, in the first supercell, after a search in PBEsol, and wasn't checked against measurement. Each functional relaxes from the last one's structure, and stops once it's predicted to gain under 8 meV more (16 in r²SCAN, after its first step), so distances may be a few hundredths of an Å off its own minimum, or still the last one's."], "members": [{"member": "Li", "r²SCAN+rVV10": 2.72}, {"member": "Be", "r²SCAN+rVV10": 2.52}, {"member": "B", "r²SCAN+rVV10": 2.36}, {"member": "C", "r²SCAN+rVV10": 2.4}, {"member": "Na", "r²SCAN+rVV10": 2.9}, {"member": "Mg", "r²SCAN+rVV10": 2.8}, {"member": "Al", "r²SCAN+rVV10": 2.65}, {"member": "Si", "r²SCAN+rVV10": 2.59}, {"member": "P", "r²SCAN+rVV10": 2.63}, {"member": "K", "r²SCAN+rVV10": 3.13}, {"member": "Ca", "r²SCAN+rVV10": 2.98}, {"member": "Sc", "r²SCAN+rVV10": 2.8}, {"member": "Ti", "r²SCAN+rVV10": 2.73}, {"member": "V", "r²SCAN+rVV10": 2.66}, {"member": "Cr", "r²SCAN+rVV10": 2.71}, {"member": "Mn", "r²SCAN+rVV10": 2.74}, {"member": "Fe", "r²SCAN+rVV10": 2.67}, {"member": "Co", "r²SCAN+rVV10": 2.62}, {"member": "Ni", "r²SCAN+rVV10": 2.58}, {"member": "Cu", "r²SCAN+rVV10": 2.58}, {"member": "Zn", "r²SCAN+rVV10": 2.67}, {"member": "Ga", "r²SCAN+rVV10": 2.69}, {"member": "Ge", "r²SCAN+rVV10": 2.85}, {"member": "As", "r²SCAN+rVV10": 2.76}, {"member": "Sr", "r²SCAN+rVV10": 3.09}, {"member": "Y", "r²SCAN+rVV10": 2.93}, {"member": "Zr", "r²SCAN+rVV10": 2.77}, {"member": "Nb", "r²SCAN+rVV10": 2.77}, {"member": "Mo", "note": "It was also given starting structures that our other runs suggested, which other members may have lacked.", "r²SCAN+rVV10": 2.73}, {"member": "Ru", "r²SCAN+rVV10": 2.61}, {"member": "Rh", "r²SCAN+rVV10": 2.66}, {"member": "Pd", "r²SCAN+rVV10": 2.66}, {"member": "Ag", "r²SCAN+rVV10": 2.73}, {"member": "In", "r²SCAN+rVV10": 2.83}, {"member": "Sn", "r²SCAN+rVV10": 2.92}, {"member": "Sb", "r²SCAN+rVV10": 2.92}, {"member": "Ba", "r²SCAN+rVV10": 3.21}, {"member": "La", "r²SCAN+rVV10": 3.05}, {"member": "Ce", "r²SCAN+rVV10": 3.08}, {"member": "Gd", "note": "Its 4f electrons are held in the core.", "r²SCAN+rVV10": 2.95}, {"member": "Er", "note": "Its 4f electrons are held in the core.", "r²SCAN+rVV10": 2.91}, {"member": "Hf", "r²SCAN+rVV10": 2.74}, {"member": "Ta", "r²SCAN+rVV10": 2.74}, {"member": "W", "r²SCAN+rVV10": 2.64}, {"member": "Re", "r²SCAN+rVV10": 2.61}, {"member": "Ir", "note": "It was also given starting structures that our other runs suggested, which other members may have lacked.", "r²SCAN+rVV10": 2.65}, {"member": "Pt", "note": "It was also given starting structures that our other runs suggested, which other members may have lacked.", "r²SCAN+rVV10": 2.63}, {"member": "Au", "r²SCAN+rVV10": 2.7}, {"member": "Pb", "r²SCAN+rVV10": 3.05}, {"member": "Bi", "r²SCAN+rVV10": 2.98}]}]}